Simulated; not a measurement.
{"formula": "K3Bi2MnSe6", "space_group": "C2/m", "property": "relaxed structure and formation energy", "method": {"name": "r²SCAN+rVV10", "program": "dft"}, "notes": ["A learned potential took the relaxation's first steps, and DFT finished it. No distortion of lower symmetry was looked for, except any that an order of spins or orbitals brings, so the crystal may be unstable against one.", "The values with spin–orbit coupling rest on a further run, with no atom moved and the spins started along c. All the others leave it out. In our tests on four compounds of Pb, formation energies lay 0.12 eV per atom below measured enthalpies on average without the coupling, and 0.03 below with it.", "The hull is built from a list of measured and predicted phases of these elements, in the same method. Most of those were relaxed by a learned potential and then loosely by DFT, which in a few left the potential's cell as it was.", "In our tests the cohesive energies of 22 transition metals missed by 0.4 eV per atom on average, and a compound carries its elements' errors in proportion.", "Without spin–orbit coupling, which lowers free atoms of Tl, Pb, Bi and Po, the cohesive energy is too high.", "A label such as K1 counts that element's sites, in the structure's order.", "Our list of phases has no other structure of this formula, so none was compared.", "r²SCAN+rVV10 can give a metal moments that are too large, or that the real one lacks, and can choose the wrong order."], "caution": "Some of these results are doubtful; see the notes after them.", "values": {"formation_energy_eV_per_atom": -0.929, "energy_above_hull_meV_per_atom": 52, "cohesive_energy_eV_per_atom": 3.22, "band_gap_eV": 0.0, "states_at_fermi_level_per_eV_per_atom": 0.15, "unenhanced_sommerfeld_coefficient_mJ_per_K2_per_mol_of_atoms": 0.36, "density_g_per_cm3": 5.23, "volume_Å3_per_atom": 28.16, "magnetic_order": "ferromagnetic", "kind_of_order_is_decided_in_this_method": false, "net_moment_μB_per_formula_unit": 4.0, "formation_energy_with_spin_orbit_eV_per_atom": -0.879, "band_gap_with_spin_orbit_eV": 0.0, "states_at_fermi_level_with_spin_orbit_per_eV_per_atom": 0.17, "dimensions_of_bonding": 3, "is_polar": false, "nearest_neighbours_Å": {"Mn–Se": 2.57, "Bi–Se": 2.92, "K–Se": 3.2}, "neighbours": {"K1": "6 Se (4 at 3.21 and 2 at 3.52 Å) [KSe₆ octahedron, angles 75 to 105°]", "K2": "6 Se (2 at 3.20, 2 at 3.28 and 2 at 3.34 Å) [KSe₆ octahedron, angles 70 to 104°]", "Bi": "6 Se (2 at 2.92, 2 at 2.93 and 2 at 2.98 Å) [BiSe₆ octahedron, angles 79 to 96°]", "Mn": "6 Se (2 at 2.57 and 4 at 2.73 Å) [MnSe₆ octahedron]", "Se1": "1 Mn at 2.57 Å, 2 Bi at 2.98 Å and 3 K (2 at 3.28 and 1 at 3.52 Å)", "Se2": "1 Mn at 2.73 Å, 2 Bi at 2.92 and 2.93 Å and 3 K (1 at 3.20, 1 at 3.21 and 1 at 3.34 Å)"}, "lowest_mixture_of_other_formulas": [{"formula": "KBiSe2", "space_group": "R-3m", "share_of_atoms": 0.667, "formation_energy_eV_per_atom": -0.928}, {"formula": "K2Mn3Se4", "space_group": "Ibam", "share_of_atoms": 0.225, "formation_energy_eV_per_atom": -1.179, "structure_is_by_analogy": true}, {"formula": "K2Se3", "space_group": "Cmc2_1", "share_of_atoms": 0.083, "formation_energy_eV_per_atom": -0.957, "structure_is_from": "the Materials Project"}, {"formula": "MnSe2", "space_group": "P-3m1", "share_of_atoms": 0.025, "formation_energy_eV_per_atom": -0.685, "structure_is_by_analogy": true}], "energy_above_that_mixture_meV_per_atom": 52}, "structure": {"cell": {"a": 7.139, "b": 12.537, "c": 7.92, "beta": 107.55}, "sites": [["K", "2a", 0, 0, 0], ["K", "4g", 0, 0.3263, 0], ["Bi", "4h", 0, 0.1693, 0.5], ["Mn", "2d", 0, 0.5, 0.5], ["Se", "4i", 0.2729, 0, 0.697], ["Se", "8j", 0.2238, 0.345, 0.707]], "relaxed_in": "r²SCAN+rVV10", "before_relaxation": {"source": "a calculated one from the Alexandria database", "space_group": "C2/m", "cell": {"a": 7.249, "b": 12.639, "c": 8.042, "beta": 107.64}, "sites": [["K", "2a", 0, 0, 0], ["K", "4g", 0, 0.3263, 0], ["Bi", "4h", 0, 0.1671, 0.5], ["Mn", "2d", 0, 0.5, 0.5], ["Se", "4i", 0.2699, 0, 0.6967], ["Se", "8j", 0.219, 0.348, 0.7009]]}}, "notes_on_the_results": {"notes": ["The states at the Fermi level are averaged over about 0.1 eV. Its bands overlap so little that this average may be what gives it most of them, so they and the Sommerfeld coefficient are only rough.", "Another state ties with parallel spins, which are shown by convention.", "Through its 6 Se, Bi shares edges with 3 Bi and 3 Mn. Through its 6 Se, Mn shares edges with 6 Bi. That count leaves out K.", "The formation energy is relative to bcc K, rhombohedral Bi, antiferromagnetic δ-Mn (lower in r²SCAN+rVV10 than its usual form) and trigonal Se.", "The MnSe₂ in the mixture lies 50 meV per atom below a measured form, which is in space group Pa-3 (COD 1010097).", "The magnetic order is undecided, since the lowest states are too close to rank with confidence.", "It has no gap, as the valence and conduction bands overlap, by at least 0.04 eV.", "With spin–orbit coupling it has no gap, as the valence and conduction bands, of both spins together, overlap by at least 0.05 eV. Without it there is none, as they overlap by at least 0.04 eV. The two overlaps come from different k-points, so a change in them needn't all be the coupling's.", "Its bands, in r²SCAN+rVV10, touch or overlap only slightly, and that functional can close a real gap."], "on_the_method": {"known_error": "On compounds with a large volume per atom in our tests, it missed measured formation enthalpies by 0.06 eV per atom and volumes by 1.7% on average. Its competing phases and elements may have used any of our builds. Put on one zero, their energies agreed within 0.13 meV per atom in nine of ten, but about one magnetic run in fifty ended in another state."}}, "run_times": {"relaxation_and_ground_state": ["The learned potential PET-OMat, first guess at the structure, which DFT may not use (12 atoms): 8 s on 4 vCPUs (AMD EPYC).", "r²SCAN+rVV10 single point (12 atoms, 30 k-points, spin-polarised): 10 s on 4 vCPUs (AMD EPYC).", "r²SCAN+rVV10 single point, 11 runs (spin-polarised): from 6 s (12 atoms, 96 k-points, light settings) to 32 s (24 atoms, 147 k-points) on 16 vCPUs (AMD EPYC), summing to 2.3 min.", "r²SCAN+rVV10 relaxation (12 atoms, 108 k-points, spin-polarised, 7 steps): 19 s on 16 vCPUs (AMD EPYC).", "r²SCAN+rVV10 single point with band energies, 5 runs (12 atoms, 294 k-points, spin-polarised): from 17 s (bands at 34 k-points) to 32 s (bands at 218 k-points) on 16 vCPUs (AMD EPYC), summing to 1.7 min.", "r²SCAN+rVV10 single point with density of states (12 atoms, 4×4×4 k-mesh, 8×8×8 k-mesh for the density of states, spin-polarised): 12 s on 16 vCPUs (AMD EPYC).", "r²SCAN+rVV10+SOC single point with density of states (12 atoms, 4×4×4 k-mesh, 8×8×8 k-mesh for the density of states): 47 s on 16 vCPUs (AMD EPYC).", "r²SCAN+rVV10+SOC single point with band energies (12 atoms, 4×4×4 k-mesh, bands at 17 k-points): 20 s on 16 vCPUs (AMD EPYC).", "Together these used 91 vCPU-minutes."]}}